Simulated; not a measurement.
{"formula": "HfTaB4", "space_group": "Immm", "property": "optical response and colour of a metal", "method": {"name": "r²SCAN", "program": "dft", "known_error": "In our tests on 21 metals, its reflectance near 633 nm missed the measured one by 4 percentage points in the median, but by 19 to 28 in copper, TiN and AuAl₂, and in an earlier test by 38 in VN."}, "notes": ["The spectrum is that of independent particles, without local fields or spin–orbit coupling. The free electrons' damping isn't calculated, but taken as 0.1 eV. The transitions between bands are smeared by 0.1 eV, and their lifetimes, which would smooth peaks and dips, are left out.", "A reflectance is a flat surface's at normal incidence, and the colour is that of its mirror reflection in daylight. They and ε are means over polarisations. The film is free-standing and has that mean ε, and the sunlight is AM1.5G. The sphere is far smaller than the wavelength, and a value for a range is a mean over photon energy.", "The lowest plasmon is taken as the first energy at which ε₁ rises through zero with an ε₂ under 2, or under 5 if that zero is sharp. The strongest peak of energy loss can lie far higher. Over 8 eV ε₁ often grazes zero, so the plasmon can be many eV wide, and another zero could have counted. Its energy hasn't been tested against measurement."], "values": {"unscreened_plasma_energy_of_free_electrons_eV": 7.22, "least_unscreened_plasma_energy_over_polarisations_eV": 6.83, "polarisation_of_plasmon_and_onset": "none, as they are those of the mean ε", "lowest_plasmon_eV": 22.82, "interband_onset_eV": null, "reflectance_percent": {"450 nm": 44, "550 nm": 55, "633 nm": 61, "650 nm": 62}, "permittivity_at_633_nm": {"ε1": -7.8, "ε2": 15}, "interband_ε2": {"0.5 eV": 49, "0.75 eV": 38, "1 eV": 29, "1.25 eV": 22, "1.5 eV": 18, "2 eV": 14, "3 eV": 10, "5 eV": 9.5}, "plasmonic_quality_−ε1/ε2_at_633_nm": 0.52, "colour_CIELAB": {"L*": 79, "a*": 1, "b*": 12, "C*": 12}, "sunlight_absorbed_by_an_opaque_piece_percent": 33, "daylight_through_a_10_nm_film_percent": 31, "width_of_hyperbolic_range_eV": 0.0, "absorption_of_a_small_sphere_in_water_um2_per_um3": {"400 to 700 nm": 20, "700 to 1350 nm": 4.3}, "mean_interband_ε2_from_800_to_2500_nm": 29}, "structure": {"cell": {"a": 3.116, "b": 5.385, "c": 6.763}, "sites": [["Hf", "2a", 0, 0, 0], ["Ta", "2c", 0.5, 0.5, 0], ["B", "8l", 0, 0.3337, 0.2498]], "relaxed_in": "r²SCAN", "starting_structure": "a calculated one from the Open Quantum Materials Database"}, "ground_state": {"method": "r²SCAN", "program": "dft", "energy_above_hull_meV_per_atom": 23, "magnetic_order": "none"}, "notes_on_the_results": {"notes": ["The free electrons' plasma energy is 7.22 eV (6.8 along a, 7.5 along b and 7.3 along c). The mean ε₁ first rises through zero at 2.80 eV, but with an ε₂ of 10 that is too damped to count as a plasmon. The lowest zero that is sharp, or has little loss, is the plasmon at 22.82 eV.", "The mean ε₂ of the transitions between bands is already over 1 at 0.3 eV, the lowest energy that is looked at, so no onset is given. A clear window, in which it stays under 1 just above the plasmon, is looked for only where the plasmon lies under 5 eV.", "At 633 nm, depending on the polarisation, it reflects 59% along a, 61% along b and 64% along c, a contrast of 5 points.", "The absorption of a small sphere of it in water has no strong, clear peak between 0.5 and 5 eV, but rises to 44 μm² per μm³ by 5 eV. The sphere's plasmon needs ε₁ near −3.5 and a small ε₂.", "From 4.97 eV to 5.65 eV, ε₁ is negative for one polarisation and positive for another, and that is the widest of several such stretches. But to count as hyperbolic it has to be larger in size than ε₂ in both, and no such range is 0.05 eV wide. Within that stretch it comes nearest at 5.28 eV, where ε is 2.6 + 8.8i along a, 2.8 + 8.4i along b and −0.75 + 10i along c."]}, "run_times": {"this_property": ["r²SCAN single point with independent-particle optics (6 atoms, 1,152 k-points, 59 bands, k·p interpolation between the k-points): 69 s on 4 vCPUs (AMD EPYC)."]}}